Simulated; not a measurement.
{"series": "one dangling bond's passivants (at H127, a dangling bond on Si, backed by three O) in a stack of SiO₂ on Si(110), by the passivant", "what_changes": "the passivant", "about": "These values are gathered from the members' own records, and the series may have further members that aren't given here. A pair of members is compared in the methods that have both. The methods disagree on it if two put it in opposite orders, each by more than any stated margin, and it's otherwise too close to tell if one is within that margin. Signs are counted likewise. A percentage is null where the mean size is within the margin. Agreement between methods doesn't show that they're right.", "quantities": [{"quantity": "the energy that passivation takes up, in eV, with atoms exchanged with their elements and the Fermi level at mid-gap in Si", "methods_and_checks": ["Plane-wave PAW DFT, with waves that fade out about a cutoff of 510 eV and end at 561, the one k-point (¼, ¼, ¼) and 0.01 eV of Gaussian smearing. The meta-GGA r²SCAN and the screened hybrid HSE06 each relaxed all the atoms, at a fixed lattice. The learned potential PET-MAD proposed the forms. Each defect is in its lowest held charge, and a group such as OH is whole unless a note says otherwise. A layer's band edges are calculated apart, in the same functional on a k-mesh, and lined up by the potential at its inner atoms. They are the bulk material's, and lack a thin layer's confinement, though a monolayer's are those of the lone sheet. A crystal's have r²SCAN's shift from spin–orbit coupling, which nothing else has, and a glass's lie in the tails of its bands. Against 10 measured activation energies of H₂'s reaction with dangling bonds and of the H's loss, with zero-point terms, HSE06 was 0.35 eV off on average (16% of their size). That missed our marks, but beat predicting no change between like cases. The others' mean misses were: HISS 0.36 eV (17%), r²SCAN 0.39 eV (18%). At the Si and Ge of a channel, its barriers counted from H₂ in the gas were on average 0.33 eV too low (21%), and its energies to free an H atom 0.48 eV too high (18%). Some of the measured barriers count from H₂ dissolved in the oxide, which could move that first error by 0.1 eV (6%) either way. Those are all in Si, SiGe, SiC or SiO₂, and no other material's, passivant's or step's energy was checked. r²SCAN's anharmonic X–H stretches were on average 2.6% from 12 measured ones, some of them on free surfaces. That failed our check, as it did no better between like cases than predicting no change. Against 10 measured levels of dangling bonds at Si and SiC under SiO₂, HSE06 was 0.58 eV off on average (28% of the gap). That failed our check, as it did no better between like cases than predicting no change. On Si its +1/0 levels were on average 0.31 eV too low (28%), and its 0/−1 levels 0.13 eV too high (12%). On SiC those of a C adatom over a second-layer C, which may not be the measured centre, were 2.01 eV too high (62%). Against 46 measured levels of main-group defects in bulk crystals, placed in the middle of such stacks' channels, HSE06 gave a value for 43, and was 0.13 eV off on average (7% of the gap). That missed our marks, but beat predicting no change between like cases. Against 24 measured levels of transition metals placed likewise, HSE06 was 0.18 eV off on average (13% of the gap). That passed our check. Against 9 measured levels in insulators, which are less surely assigned, HSE06 gave a value for 7, and was 0.54 eV off on average (8% of the insulator's calculated gap), mostly too low. That missed our marks, but beat predicting no change between like cases. Against 36 measured valence offsets at insulators, HSE06 was 0.73 eV off on average (36% of their size), mostly too low. That missed our marks, but beat predicting no change between like cases. HSE06's isotropic hyperfine couplings were a median of 22% from 9 measured ones. That missed our marks, but beat predicting no change between like cases. For SiO₂ on Si(110), the HSE06 barrier for holes from Si into amorphous SiO₂, as a mean over its interfaces, is 0.91 eV (20%) under the median of 4 laboratories' measurements. For SiO₂ on Si(110), the HSE06 barrier for electrons from the valence edge of Si into amorphous SiO₂, as a mean over its interfaces, is 0.33 eV (8%) under the median of 2 laboratories' measurements."], "members": [{"member": "Al in place of the Si", "note": "At mid-gap HSE06 has the charge +1 when bare, and 0 with the passivant.", "HSE06": -1.44, "HISS": -1.44, "r²SCAN": -1.55}, {"member": "As in place of the Si", "note": "At mid-gap HSE06 has the charge +1 when bare, and 0 with the passivant.", "HSE06": 1.99, "HISS": 2.28, "r²SCAN": 2.02}, {"member": "B in place of the Si", "note": "At mid-gap HSE06 has the charge +1 when bare, and 0 with the passivant.", "HSE06": -1.52, "HISS": -1.36, "r²SCAN": -1.45}, {"member": "Br", "note": "At mid-gap HSE06 has the charge +1 when bare, and 0 with the passivant. The stack was built round an H atom at this site, so a larger passivant may have less room than one that was there as the insulator grew.", "HSE06": -2.35, "HISS": -2.44, "r²SCAN": -2.65}, {"member": "Cl", "note": "At mid-gap HSE06 has the charge +1 when bare, and 0 with the passivant. The stack was built round an H atom at this site, so a larger passivant may have less room than one that was there as the insulator grew.", "HSE06": -3.08, "HISS": -3.18, "r²SCAN": -3.36}, {"member": "F", "note": "At mid-gap HSE06 has the charge +1 when bare, and 0 with the passivant. The stack was built round an H atom at this site, so a larger passivant may have less room than one that was there as the insulator grew.", "HSE06": -5.85, "HISS": -6.04, "r²SCAN": -6.02}, {"member": "H", "note": "At mid-gap HSE06 has the charge +1 when bare, and 0 with the passivant.", "HSE06": -1.7, "HISS": -1.68, "r²SCAN": -1.76}, {"member": "NH₂", "note": "At mid-gap HSE06 has the charge +1 when bare, and 0 with the passivant. The stack was built round an H atom at this site, so a larger passivant may have less room than one that was there as the insulator grew.", "HSE06": -3.16, "HISS": -3.35, "r²SCAN": -3.3}, {"member": "O", "note": "At mid-gap HSE06 has the charge +1 when bare, and −1 with the passivant. The stack was built round an H atom at this site, so a larger passivant may have less room than one that was there as the insulator grew.", "HSE06": -2.52, "HISS": -2.55, "r²SCAN": -2.9}, {"member": "OH", "note": "At mid-gap HSE06 has the charge +1 when bare, and 0 with the passivant. The stack was built round an H atom at this site, so a larger passivant may have less room than one that was there as the insulator grew.", "HSE06": -5.27, "HISS": -5.47, "r²SCAN": -5.41}, {"member": "P in place of the Si", "note": "At mid-gap HSE06 has the charge +1 when bare, and 0 with the passivant."}, {"member": "S", "note": "At mid-gap HSE06 has the charge +1 when bare, and 0 with the passivant. The stack was built round an H atom at this site, so a larger passivant may have less room than one that was there as the insulator grew."}, {"member": "SH", "note": "At mid-gap HSE06 has the charge +1 when bare, and 0 with the passivant. The stack was built round an H atom at this site, so a larger passivant may have less room than one that was there as the insulator grew.", "HSE06": -2.0, "HISS": -2.12, "r²SCAN": -2.16}, {"member": "Sb in place of the Si", "note": "At mid-gap HSE06 has the charge +1 when bare, and 0 with the passivant.", "HSE06": 1.93, "HISS": 2.23, "r²SCAN": 1.79}]}, {"quantity": "the binding energy against the free atoms or radicals, in eV, with the Fermi level at mid-gap in Si", "methods_and_checks": ["Plane-wave PAW DFT, with waves that fade out about a cutoff of 510 eV and end at 561, the one k-point (¼, ¼, ¼) and 0.01 eV of Gaussian smearing. The meta-GGA r²SCAN and the screened hybrid HSE06 each relaxed all the atoms, at a fixed lattice. The learned potential PET-MAD proposed the forms. Each defect is in its lowest held charge, and a group such as OH is whole unless a note says otherwise. A layer's band edges are calculated apart, in the same functional on a k-mesh, and lined up by the potential at its inner atoms. They are the bulk material's, and lack a thin layer's confinement, though a monolayer's are those of the lone sheet. A crystal's have r²SCAN's shift from spin–orbit coupling, which nothing else has, and a glass's lie in the tails of its bands. Against 10 measured activation energies of H₂'s reaction with dangling bonds and of the H's loss, with zero-point terms, HSE06 was 0.35 eV off on average (16% of their size). That missed our marks, but beat predicting no change between like cases. The others' mean misses were: HISS 0.36 eV (17%), r²SCAN 0.39 eV (18%). At the Si and Ge of a channel, its barriers counted from H₂ in the gas were on average 0.33 eV too low (21%), and its energies to free an H atom 0.48 eV too high (18%). Some of the measured barriers count from H₂ dissolved in the oxide, which could move that first error by 0.1 eV (6%) either way. Those are all in Si, SiGe, SiC or SiO₂, and no other material's, passivant's or step's energy was checked. r²SCAN's anharmonic X–H stretches were on average 2.6% from 12 measured ones, some of them on free surfaces. That failed our check, as it did no better between like cases than predicting no change. Against 10 measured levels of dangling bonds at Si and SiC under SiO₂, HSE06 was 0.58 eV off on average (28% of the gap). That failed our check, as it did no better between like cases than predicting no change. On Si its +1/0 levels were on average 0.31 eV too low (28%), and its 0/−1 levels 0.13 eV too high (12%). On SiC those of a C adatom over a second-layer C, which may not be the measured centre, were 2.01 eV too high (62%). Against 46 measured levels of main-group defects in bulk crystals, placed in the middle of such stacks' channels, HSE06 gave a value for 43, and was 0.13 eV off on average (7% of the gap). That missed our marks, but beat predicting no change between like cases. Against 24 measured levels of transition metals placed likewise, HSE06 was 0.18 eV off on average (13% of the gap). That passed our check. Against 9 measured levels in insulators, which are less surely assigned, HSE06 gave a value for 7, and was 0.54 eV off on average (8% of the insulator's calculated gap), mostly too low. That missed our marks, but beat predicting no change between like cases. Against 36 measured valence offsets at insulators, HSE06 was 0.73 eV off on average (36% of their size), mostly too low. That missed our marks, but beat predicting no change between like cases. HSE06's isotropic hyperfine couplings were a median of 22% from 9 measured ones. That missed our marks, but beat predicting no change between like cases. For SiO₂ on Si(110), the HSE06 barrier for holes from Si into amorphous SiO₂, as a mean over its interfaces, is 0.91 eV (20%) under the median of 4 laboratories' measurements. For SiO₂ on Si(110), the HSE06 barrier for electrons from the valence edge of Si into amorphous SiO₂, as a mean over its interfaces, is 0.33 eV (8%) under the median of 2 laboratories' measurements."], "members": [{"member": "Br", "note": "At mid-gap HSE06 has the charge +1 when bare, and 0 with the passivant. The stack was built round an H atom at this site, so a larger passivant may have less room than one that was there as the insulator grew.", "HSE06": 3.48, "HISS": 3.51, "r²SCAN": 3.8}, {"member": "Cl", "note": "At mid-gap HSE06 has the charge +1 when bare, and 0 with the passivant. The stack was built round an H atom at this site, so a larger passivant may have less room than one that was there as the insulator grew.", "HSE06": 4.39, "HISS": 4.38, "r²SCAN": 4.66}, {"member": "F", "note": "At mid-gap HSE06 has the charge +1 when bare, and 0 with the passivant. The stack was built round an H atom at this site, so a larger passivant may have less room than one that was there as the insulator grew.", "HSE06": 6.63, "HISS": 6.69, "r²SCAN": 6.88}, {"member": "H", "note": "At mid-gap HSE06 has the charge +1 when bare, and 0 with the passivant.", "HSE06": 3.96, "HISS": 3.94, "r²SCAN": 4.09}, {"member": "NH₂", "note": "At mid-gap HSE06 has the charge +1 when bare, and 0 with the passivant. The stack was built round an H atom at this site, so a larger passivant may have less room than one that was there as the insulator grew.", "HSE06": 4.64, "HISS": 4.71, "r²SCAN": 4.79}, {"member": "O", "note": "At mid-gap HSE06 has the charge +1 when bare, and −1 with the passivant. The stack was built round an H atom at this site, so a larger passivant may have less room than one that was there as the insulator grew.", "HSE06": 5.24, "HISS": 5.08, "r²SCAN": 5.73}, {"member": "OH", "note": "At mid-gap HSE06 has the charge +1 when bare, and 0 with the passivant. The stack was built round an H atom at this site, so a larger passivant may have less room than one that was there as the insulator grew.", "HSE06": 5.66, "HISS": 5.7, "r²SCAN": 5.86}, {"member": "S", "note": "At mid-gap HSE06 has the charge +1 when bare, and 0 with the passivant. The stack was built round an H atom at this site, so a larger passivant may have less room than one that was there as the insulator grew.", "HSE06": 3.19, "HISS": 3.17, "r²SCAN": 3.57}, {"member": "SH", "note": "At mid-gap HSE06 has the charge +1 when bare, and 0 with the passivant. The stack was built round an H atom at this site, so a larger passivant may have less room than one that was there as the insulator grew.", "HSE06": 3.34, "HISS": 3.36, "r²SCAN": 3.6}], "agreement": {"margin": 0.05, "all methods": {"on_each_member's_sign": {"agree": 9, "disagree": 0}, "on_each_pair's_order": {"agree": 35, "disagree": 0, "too_close_to_tell": 1}}, "HISS against HSE06": {"on_each_member's_sign": {"agree": 9, "disagree": 0}, "on_each_pair's_order": {"agree": 36, "disagree": 0}, "mean_difference": 0.00111, "mean_absolute_difference_as_percent_of_the_mean_size": 1.1, "mean_absolute_difference_in_changes_between_members_as_percent_of_their_mean_size": 5.3}, "r²SCAN against HSE06": {"on_each_member's_sign": {"agree": 9, "disagree": 0}, "on_each_pair's_order": {"agree": 35, "disagree": 0, "too_close_to_tell": 1}, "mean_difference": 0.272, "mean_absolute_difference_as_percent_of_the_mean_size": 6.0, "mean_absolute_difference_in_changes_between_members_as_percent_of_their_mean_size": 9.6}}}, {"quantity": "the level 0/−1 with the passivant, in eV over the valence edge of Si", "methods_and_checks": ["Plane-wave PAW DFT, with waves that fade out about a cutoff of 510 eV and end at 561, the one k-point (¼, ¼, ¼) and 0.01 eV of Gaussian smearing. The meta-GGA r²SCAN and the screened hybrid HSE06 each relaxed all the atoms, at a fixed lattice. The learned potential PET-MAD proposed the forms. Each defect is in its lowest held charge, and a group such as OH is whole unless a note says otherwise. A layer's band edges are calculated apart, in the same functional on a k-mesh, and lined up by the potential at its inner atoms. They are the bulk material's, and lack a thin layer's confinement, though a monolayer's are those of the lone sheet. A crystal's have r²SCAN's shift from spin–orbit coupling, which nothing else has, and a glass's lie in the tails of its bands. Against 10 measured activation energies of H₂'s reaction with dangling bonds and of the H's loss, with zero-point terms, HSE06 was 0.35 eV off on average (16% of their size). That missed our marks, but beat predicting no change between like cases. The others' mean misses were: HISS 0.36 eV (17%), r²SCAN 0.39 eV (18%). At the Si and Ge of a channel, its barriers counted from H₂ in the gas were on average 0.33 eV too low (21%), and its energies to free an H atom 0.48 eV too high (18%). Some of the measured barriers count from H₂ dissolved in the oxide, which could move that first error by 0.1 eV (6%) either way. Those are all in Si, SiGe, SiC or SiO₂, and no other material's, passivant's or step's energy was checked. r²SCAN's anharmonic X–H stretches were on average 2.6% from 12 measured ones, some of them on free surfaces. That failed our check, as it did no better between like cases than predicting no change. Against 10 measured levels of dangling bonds at Si and SiC under SiO₂, HSE06 was 0.58 eV off on average (28% of the gap). That failed our check, as it did no better between like cases than predicting no change. On Si its +1/0 levels were on average 0.31 eV too low (28%), and its 0/−1 levels 0.13 eV too high (12%). On SiC those of a C adatom over a second-layer C, which may not be the measured centre, were 2.01 eV too high (62%). Against 46 measured levels of main-group defects in bulk crystals, placed in the middle of such stacks' channels, HSE06 gave a value for 43, and was 0.13 eV off on average (7% of the gap). That missed our marks, but beat predicting no change between like cases. Against 24 measured levels of transition metals placed likewise, HSE06 was 0.18 eV off on average (13% of the gap). That passed our check. Against 9 measured levels in insulators, which are less surely assigned, HSE06 gave a value for 7, and was 0.54 eV off on average (8% of the insulator's calculated gap), mostly too low. That missed our marks, but beat predicting no change between like cases. Against 36 measured valence offsets at insulators, HSE06 was 0.73 eV off on average (36% of their size), mostly too low. That missed our marks, but beat predicting no change between like cases. HSE06's isotropic hyperfine couplings were a median of 22% from 9 measured ones. That missed our marks, but beat predicting no change between like cases. For SiO₂ on Si(110), the HSE06 barrier for holes from Si into amorphous SiO₂, as a mean over its interfaces, is 0.91 eV (20%) under the median of 4 laboratories' measurements. For SiO₂ on Si(110), the HSE06 barrier for electrons from the valence edge of Si into amorphous SiO₂, as a mean over its interfaces, is 0.33 eV (8%) under the median of 2 laboratories' measurements."], "members": [{"member": "O", "note": "The stack was built round an H atom at this site, so a larger passivant may have less room than one that was there as the insulator grew.", "HSE06": 0.01, "HISS": 0.28, "TASK": -0.42, "r²SCAN": -0.16}, {"member": "S", "note": "The stack was built round an H atom at this site, so a larger passivant may have less room than one that was there as the insulator grew.", "HSE06": 0.66, "HISS": 0.94, "TASK": 0.12, "r²SCAN": 0.31}], "agreement": {"margin": 0.05, "HISS against HSE06": {"on_each_member's_sign": {"agree": 1, "disagree": 0, "too_close_to_tell": 1}, "on_each_pair's_order": {"agree": 1, "disagree": 0}, "mean_difference": 0.275, "mean_absolute_difference_as_percent_of_the_mean_size": 82.1, "mean_absolute_difference_in_changes_between_members_as_percent_of_their_mean_size": 1.5}, "TASK against HSE06": {"on_each_member's_sign": {"agree": 1, "disagree": 0, "too_close_to_tell": 1}, "on_each_pair's_order": {"agree": 1, "disagree": 0}, "mean_difference": -0.485, "mean_absolute_difference_as_percent_of_the_mean_size": 144.8, "mean_absolute_difference_in_changes_between_members_as_percent_of_their_mean_size": 16.9}, "r²SCAN against HSE06": {"on_each_member's_sign": {"agree": 1, "disagree": 0, "too_close_to_tell": 1}, "on_each_pair's_order": {"agree": 1, "disagree": 0}, "mean_difference": -0.26, "mean_absolute_difference_as_percent_of_the_mean_size": 77.6, "mean_absolute_difference_in_changes_between_members_as_percent_of_their_mean_size": 27.7}}}]}